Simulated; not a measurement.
{"formula": "Mg2RhTe", "space_group": "Cmcm", "property": "Bader charges", "method": {"name": "r²SCAN, with Bader's analysis of the density", "program": "our DFT code", "known_error": "In our tests on over 100 crystals, our DFT code's and VASP's mean charges of an element differed by 0.01 e in the median, and by about 0.3 e at most, in perchlorates, where our DFT code's match a calculation with all the electrons."}, "notes": ["Sites are numbered by element in the order of the structure's list, and are given only where an element's atoms differ by 0.05 e or more.", "A Bader charge is not an oxidation state: in a salt it's usually smaller, and in an alloy it also counts how the atoms share the space.", "Our own script averages the atoms' charges, and gives any maximum of the density on a bond between two like atoms of a non-metal or metalloid to those atoms.", "Electrons between the atoms, as in an electride, count as an atom's unless the density has a maximum there.", "The values leave out spin–orbit coupling."], "structure": {"cell": {"a": 4.48, "b": 12.578, "c": 6.07}, "sites": [["Mg", "4c", 0, 0.1756, 0.25], ["Mg", "4c", 0, 0.4974, 0.25], ["Rh", "4a", 0, 0, 0], ["Te", "4c", 0, 0.8265, 0.25]], "relaxed_in": "r²SCAN", "starting_structure": "a calculated one from the Alexandria database"}, "values": {"mean_charges_e": {"Mg": 1.53, "Rh": -1.93, "Te": -1.13}, "charges_of_unlike_sites_e": {"Mg1": 1.56, "Mg2": 1.49}, "mean_basin_volumes_Å3": {"Mg": 7.3, "Rh": 31.6, "Te": 39.4}}, "ground_state": {"method": "r²SCAN", "program": "our DFT code", "energy_above_hull_meV_per_atom": 122, "magnetic_order": "none"}, "run_times": {"this_property": ["Our DFT code, r²SCAN single point with Bader charges (8 atoms, 540 k-points): 29 s on 4 vCPUs (Intel Xeon)."]}}